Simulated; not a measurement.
{"formula": "Ba3Ge2Bi2", "space_group": "Immm", "property": "electric field gradients and quadrupole couplings", "method": {"name": "r²SCAN+rVV10", "program": "dft", "known_error": "In our tests on 74 crystals, 83 quadrupole couplings of various elements lay typically 10% from the measured ones, and within 25% four times in five, though small ones can be far off."}, "notes": ["The gradients are for atoms at rest. Vzz is the tensor's principal value of largest size. A coupling is the size of eQVzz/h, for the isotope's tabulated quadrupole moment Q (Stone, IAEA, INDC(NDS)-0833, 2021, and for Bi arXiv:2503.19488). A site's number counts its element's sites in the structure's order. The gradients are calculated with harder PAW data than usual, which can change the gradients at elements other than Bi by about a tenth.", "Spin–orbit coupling is left out, which can move the gradients at and beside Bi. In our tests it moved some heavy elements' by next to nothing, and Bi's in Bi₂Se₃ by over half."], "caution": "Some of these results are doubtful; see the notes after them.", "structure": {"cell": {"a": 4.982, "b": 5.151, "c": 19.991}, "sites": [["Ba", "2a", 0, 0, 0], ["Ba", "4j", 0.5, 0, 0.3219], ["Ge", "4i", 0, 0, 0.436], ["Bi", "4j", 0.5, 0, 0.138]], "relaxed_in": "r²SCAN+rVV10", "starting_structure": "a calculated one from the Alexandria database"}, "values": {"sites": {"Ba1": {"Vzz_1e21_V_per_m2": 2.38, "asymmetry": 0.09, "isotope": "137Ba", "quadrupole_coupling_size_MHz": 13.6, "highest_NQR_line_MHz": 6.79}, "Ba2": {"Vzz_1e21_V_per_m2": -2.06, "asymmetry": 0.79, "isotope": "137Ba", "quadrupole_coupling_size_MHz": 11.7, "highest_NQR_line_MHz": 6.45}, "Ge": {"Vzz_1e21_V_per_m2": 12.7, "asymmetry": 0.95, "isotope": "73Ge", "quadrupole_coupling_size_MHz": 60.4, "highest_NQR_line_MHz": 9.29}, "Bi": {"Vzz_1e21_V_per_m2": 53.6, "asymmetry": 0.59, "Vzz_axis": "along b", "isotope": "209Bi", "quadrupole_coupling_size_MHz": 547, "highest_NQR_line_MHz": 88.6}}}, "ground_state": {"method": "r²SCAN+rVV10", "program": "dft", "energy_above_hull_meV_per_atom": 138, "magnetic_order": "none"}, "notes_on_the_results": {"notes": ["By Löwdin's projections, Bi's p orbital along the axis of Vzz holds 0.99 electrons, and the two across it 1.29 each on average. These counts move charge from anions to cations, so they compare only between sites with like neighbours, and to about 0.03 electron. In our tests such counts followed large changes of a gradient, but not always those of about 10%.", "At Ba1, Ba2 and Ge, a coarser mesh of k-points may change the gradient by up to a quarter, or by 0.04 × 10²¹ V/m² where it is small.", "Where the asymmetry is near 1, Vzz's sign and axis say little."]}, "run_times": {"this_property": ["r²SCAN+rVV10 single point with electric field gradients, 2 runs (7 atoms, 800 eV cutoff): 41 s (800 k-points) and 87 s (1,728 k-points) on 16 vCPUs (AMD EPYC).", "r²SCAN+rVV10 single point (7 atoms, 392 k-points): 23 s on 4 vCPUs (AMD EPYC).", "Together these used 36 vCPU-minutes."]}}